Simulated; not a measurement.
{"formula": "BeH2", "space_group": "Ibam", "property": "stiffness", "units": {"bulk modulus": "GPa", "isotropic shear modulus": "GPa", "isotropic Young's modulus": "GPa", "elastic constant C₁₁": "GPa", "elastic constant C₁₂": "GPa", "elastic constant C₁₃": "GPa", "elastic constant C₃₃": "GPa", "elastic constant C₄₄": "GPa", "elastic constant C₆₆": "GPa"}, "notes": ["The starting structure is a measured one from the Crystallography Open Database, with 18 atoms in the primitive cell.", "A method without structure_from relaxed the crystal itself. Its time sums all of its runs on this crystal, with any search of magnetic orders. A method with structure_from starts from that ground state, whose runs its time leaves out, and so does one with relaxed_again_from, which then relaxes the crystal by its own method. Runs on elements and free atoms, which many crystals share, are mostly left out too. Machines differ, so like runs' times can differ severalfold. K-points are counted before symmetry."], "calculated": {"learned potentials": [{"method": "PET-OMAD, Reuss's bound at 300 K, on a structure that the potential relaxed and DFT didn't", "program": "the learned potential PET-OMAD", "relaxed_again_from": "r²SCAN", "calculation": "quasi-harmonic phonons in a learned potential", "values": {"bulk modulus": 20.6}, "details": {"bulk modulus": "and 27.8 at 0 K without vibrations"}, "vCPU_hours": 0.18, "longest_run": "The learned potential PET-OMAD, relaxation, and quasi-harmonic phonons in supercells (18-atom unit cell): 2.6 min on 4 vCPUs (Intel Xeon)"}, {"method": "PET-OMat, Reuss's bound at 300 K, on a structure that the potential relaxed and DFT didn't", "program": "the learned potential PET-OMat", "relaxed_again_from": "r²SCAN", "calculation": "quasi-harmonic phonons in a learned potential", "values": {"bulk modulus": 19.7}, "details": {"bulk modulus": "and 23.6 at 0 K without vibrations"}, "vCPU_hours": 0.18, "longest_run": "The learned potential PET-OMat, relaxation, and quasi-harmonic phonons in supercells (18-atom unit cell): 2.6 min on 4 vCPUs (Intel Xeon)"}], "the local density approximation": [{"method": "LDA", "program": "our DFT code", "structure_from": "LDA", "calculation": "small strains", "values": {"bulk modulus": 32.3, "isotropic shear modulus": 30.7, "isotropic Young's modulus": 70.0, "isotropic Poisson's ratio": 0.139, "elastic constant C₁₁": 65.1, "elastic constant C₁₂": 5.4, "elastic constant C₁₃": 5.0, "elastic constant C₃₃": 100, "elastic constant C₄₄": 34.5, "elastic constant C₆₆": 28.3}, "details": {"elastic constant C₁₁": "with a, b and c as the axes of 3.91, 8.63 and 7.43 Å", "elastic constant C₁₂": "with a, b and c as the axes of 3.91, 8.63 and 7.43 Å", "elastic constant C₁₃": "with a, b and c as the axes of 3.91, 8.63 and 7.43 Å", "elastic constant C₃₃": "with a, b and c as the axes of 3.91, 8.63 and 7.43 Å", "elastic constant C₄₄": "with a, b and c as the axes of 3.91, 8.63 and 7.43 Å", "elastic constant C₆₆": "with a, b and c as the axes of 3.91, 8.63 and 7.43 Å"}, "vCPU_hours": 0.22, "longest_run": "Our DFT code, LDA relaxation in a fixed cell for the elastic constants (18 atoms, 144 k-points, 5 steps): 16 s on 16 vCPUs (AMD EPYC)"}], "GGAs": [{"method": "AM05", "program": "VASP 6.6.1", "structure_from": "AM05", "calculation": "small strains", "values": {"isotropic shear modulus": 26.5, "isotropic Young's modulus": 57.8, "isotropic Poisson's ratio": 0.0905, "elastic constant C₁₁": 44.7, "elastic constant C₁₂": -0.5, "elastic constant C₁₃": 1.1, "elastic constant C₃₃": 89.5, "elastic constant C₄₄": 32.5, "elastic constant C₆₆": 24.7}, "details": {"elastic constant C₁₁": "with a, b and c as the axes of 4.07, 8.83 and 7.59 Å", "elastic constant C₁₂": "with a, b and c as the axes of 4.07, 8.83 and 7.59 Å", "elastic constant C₁₃": "with a, b and c as the axes of 4.07, 8.83 and 7.59 Å", "elastic constant C₃₃": "with a, b and c as the axes of 4.07, 8.83 and 7.59 Å", "elastic constant C₄₄": "with a, b and c as the axes of 4.07, 8.83 and 7.59 Å", "elastic constant C₆₆": "with a, b and c as the axes of 4.07, 8.83 and 7.59 Å"}}, {"method": "AM05, Hill's mean", "program": "VASP 6.6.1", "structure_from": "AM05", "calculation": "small strains", "values": {"bulk modulus": 23.5}}, {"method": "AM05, Reuss's bound, as under hydrostatic pressure", "program": "VASP 6.6.1", "structure_from": "AM05", "calculation": "small strains", "values": {"bulk modulus": 22.2}}, {"method": "BLYP", "program": "our DFT code", "structure_from": "BLYP", "calculation": "small strains", "values": {"isotropic shear modulus": 21.0, "isotropic Young's modulus": 45.8, "isotropic Poisson's ratio": 0.0903, "elastic constant C₁₁": 31.8, "elastic constant C₁₂": -2.7, "elastic constant C₁₃": 0.3, "elastic constant C₃₃": 80.8, "elastic constant C₄₄": 30.9, "elastic constant C₆₆": 18.0}, "details": {"elastic constant C₁₁": "with a, b and c as the axes of 4.39, 9.31 and 7.76 Å", "elastic constant C₁₂": "with a, b and c as the axes of 4.39, 9.31 and 7.76 Å", "elastic constant C₁₃": "with a, b and c as the axes of 4.39, 9.31 and 7.76 Å", "elastic constant C₃₃": "with a, b and c as the axes of 4.39, 9.31 and 7.76 Å", "elastic constant C₄₄": "with a, b and c as the axes of 4.39, 9.31 and 7.76 Å", "elastic constant C₆₆": "with a, b and c as the axes of 4.39, 9.31 and 7.76 Å"}, "vCPU_hours": 0.29, "longest_run": "Our DFT code, BLYP relaxation in a fixed cell for the elastic constants (18 atoms, 144 k-points, 5 steps): 17 s on 16 vCPUs (AMD EPYC)", "time_is_shared_with": ["BLYP, Hill's mean", "BLYP, Reuss's bound, as under hydrostatic pressure"]}, {"method": "BLYP, Hill's mean", "program": "our DFT code", "structure_from": "BLYP", "calculation": "small strains", "values": {"bulk modulus": 18.6}, "vCPU_hours": 0.29, "longest_run": "Our DFT code, BLYP relaxation in a fixed cell for the elastic constants (18 atoms, 144 k-points, 5 steps): 17 s on 16 vCPUs (AMD EPYC)", "time_is_shared_with": ["BLYP, Reuss's bound, as under hydrostatic pressure", "BLYP"]}, {"method": "BLYP, Reuss's bound, as under hydrostatic pressure", "program": "our DFT code", "structure_from": "BLYP", "calculation": "small strains", "values": {"bulk modulus": 16.6}, "vCPU_hours": 0.29, "longest_run": "Our DFT code, BLYP relaxation in a fixed cell for the elastic constants (18 atoms, 144 k-points, 5 steps): 17 s on 16 vCPUs (AMD EPYC)", "time_is_shared_with": ["BLYP, Hill's mean", "BLYP"]}, {"method": "PBE", "program": "our DFT code", "structure_from": "PBE", "calculation": "small strains", "values": {"isotropic shear modulus": 24.4, "isotropic Young's modulus": 54.1, "isotropic Poisson's ratio": 0.107, "elastic constant C₁₁": 41.9, "elastic constant C₁₂": -0.4, "elastic constant C₁₃": 1.5, "elastic constant C₃₃": 88.2, "elastic constant C₄₄": 31.2, "elastic constant C₆₆": 22.6}, "details": {"elastic constant C₁₁": "with a, b and c as the axes of 4.15, 8.97 and 7.65 Å", "elastic constant C₁₂": "with a, b and c as the axes of 4.15, 8.97 and 7.65 Å", "elastic constant C₁₃": "with a, b and c as the axes of 4.15, 8.97 and 7.65 Å", "elastic constant C₃₃": "with a, b and c as the axes of 4.15, 8.97 and 7.65 Å", "elastic constant C₄₄": "with a, b and c as the axes of 4.15, 8.97 and 7.65 Å", "elastic constant C₆₆": "with a, b and c as the axes of 4.15, 8.97 and 7.65 Å"}, "vCPU_hours": 0.3, "longest_run": "Our DFT code, PBE relaxation in a fixed cell for the elastic constants (18 atoms, 144 k-points, 4 steps): 14 s on 16 vCPUs (Intel Xeon)", "time_is_shared_with": ["PBE, Hill's mean", "PBE, Reuss's bound, as under hydrostatic pressure"]}, {"method": "PBE, Hill's mean", "program": "our DFT code", "structure_from": "PBE", "calculation": "small strains", "values": {"bulk modulus": 22.9}, "vCPU_hours": 0.3, "longest_run": "Our DFT code, PBE relaxation in a fixed cell for the elastic constants (18 atoms, 144 k-points, 4 steps): 14 s on 16 vCPUs (Intel Xeon)", "time_is_shared_with": ["PBE, Reuss's bound, as under hydrostatic pressure", "PBE"]}, {"method": "PBE, Reuss's bound, as under hydrostatic pressure", "program": "our DFT code", "structure_from": "PBE", "calculation": "small strains", "values": {"bulk modulus": 21.4}, "vCPU_hours": 0.3, "longest_run": "Our DFT code, PBE relaxation in a fixed cell for the elastic constants (18 atoms, 144 k-points, 4 steps): 14 s on 16 vCPUs (Intel Xeon)", "time_is_shared_with": ["PBE, Hill's mean", "PBE"]}, {"method": "PBEsol", "program": "our DFT code", "structure_from": "PBEsol", "calculation": "small strains", "values": {"isotropic shear modulus": 27.9, "isotropic Young's modulus": 62.9, "isotropic Poisson's ratio": 0.128, "elastic constant C₁₁": 55.0, "elastic constant C₁₂": 3.0, "elastic constant C₁₃": 3.5, "elastic constant C₃₃": 93.7, "elastic constant C₄₄": 32.3, "elastic constant C₆₆": 25.8}, "details": {"elastic constant C₁₁": "with a, b and c as the axes of 3.99, 8.75 and 7.54 Å", "elastic constant C₁₂": "with a, b and c as the axes of 3.99, 8.75 and 7.54 Å", "elastic constant C₁₃": "with a, b and c as the axes of 3.99, 8.75 and 7.54 Å", "elastic constant C₃₃": "with a, b and c as the axes of 3.99, 8.75 and 7.54 Å", "elastic constant C₄₄": "with a, b and c as the axes of 3.99, 8.75 and 7.54 Å", "elastic constant C₆₆": "with a, b and c as the axes of 3.99, 8.75 and 7.54 Å"}, "vCPU_hours": 0.2, "longest_run": "Our DFT code, PBEsol relaxation in a fixed cell for the elastic constants (18 atoms, 144 k-points, 4 steps): 11 s on 16 vCPUs (AMD EPYC)", "time_is_shared_with": ["PBEsol, Hill's mean", "PBEsol, Reuss's bound, as under hydrostatic pressure"]}, {"method": "PBEsol, Hill's mean", "program": "our DFT code", "structure_from": "PBEsol", "calculation": "small strains", "values": {"bulk modulus": 28.2}, "vCPU_hours": 0.2, "longest_run": "Our DFT code, PBEsol relaxation in a fixed cell for the elastic constants (18 atoms, 144 k-points, 4 steps): 11 s on 16 vCPUs (AMD EPYC)", "time_is_shared_with": ["PBEsol, Reuss's bound, as under hydrostatic pressure", "PBEsol"]}, {"method": "PBEsol, Reuss's bound at 300 K, on the crystal relaxed again in that", "program": "Our DFT code; the learned potential PET-OMAD; the learned potential PET-MAD; the learned potential PET-OMat", "relaxed_again_from": "r²SCAN", "calculation": "quasi-harmonic phonons", "notes": ["Learned potentials only chose its wavevectors and screened its stability."], "values": {"bulk modulus": 22.0}, "details": {"bulk modulus": "and 26.7 at 0 K without vibrations"}, "vCPU_hours": 0.74, "longest_run": "Our DFT code, PBEsol single point (36 atoms, 45 k-points): 14 s on 4 vCPUs (Intel Xeon)"}, {"method": "PBEsol, Reuss's bound, as under hydrostatic pressure", "program": "our DFT code", "structure_from": "PBEsol", "calculation": "small strains", "values": {"bulk modulus": 27.2}, "vCPU_hours": 0.2, "longest_run": "Our DFT code, PBEsol relaxation in a fixed cell for the elastic constants (18 atoms, 144 k-points, 4 steps): 11 s on 16 vCPUs (AMD EPYC)", "time_is_shared_with": ["PBEsol, Hill's mean", "PBEsol"]}, {"method": "revPBE", "program": "our DFT code", "structure_from": "revPBE", "calculation": "small strains", "values": {"isotropic shear modulus": 21.9, "isotropic Young's modulus": 47.3, "isotropic Poisson's ratio": 0.0783, "elastic constant C₁₁": 33.1, "elastic constant C₁₂": -2.8, "elastic constant C₁₃": 0.0, "elastic constant C₃₃": 81.4, "elastic constant C₄₄": 29.5, "elastic constant C₆₆": 20.2}, "details": {"elastic constant C₁₁": "with a, b and c as the axes of 4.29, 9.15 and 7.75 Å", "elastic constant C₁₂": "with a, b and c as the axes of 4.29, 9.15 and 7.75 Å", "elastic constant C₁₃": "with a, b and c as the axes of 4.29, 9.15 and 7.75 Å", "elastic constant C₃₃": "with a, b and c as the axes of 4.29, 9.15 and 7.75 Å", "elastic constant C₄₄": "with a, b and c as the axes of 4.29, 9.15 and 7.75 Å", "elastic constant C₆₆": "with a, b and c as the axes of 4.29, 9.15 and 7.75 Å"}, "vCPU_hours": 0.19, "longest_run": "Our DFT code, revPBE relaxation in a fixed cell for the elastic constants (18 atoms, 144 k-points, 4 steps): 12 s on 16 vCPUs (AMD EPYC)", "time_is_shared_with": ["revPBE, Hill's mean", "revPBE, Reuss's bound, as under hydrostatic pressure"]}, {"method": "revPBE, Hill's mean", "program": "our DFT code", "structure_from": "revPBE", "calculation": "small strains", "values": {"bulk modulus": 18.7}, "vCPU_hours": 0.19, "longest_run": "Our DFT code, revPBE relaxation in a fixed cell for the elastic constants (18 atoms, 144 k-points, 4 steps): 12 s on 16 vCPUs (AMD EPYC)", "time_is_shared_with": ["revPBE, Reuss's bound, as under hydrostatic pressure", "revPBE"]}, {"method": "revPBE, Reuss's bound, as under hydrostatic pressure", "program": "our DFT code", "structure_from": "revPBE", "calculation": "small strains", "values": {"bulk modulus": 16.9}, "vCPU_hours": 0.19, "longest_run": "Our DFT code, revPBE relaxation in a fixed cell for the elastic constants (18 atoms, 144 k-points, 4 steps): 12 s on 16 vCPUs (AMD EPYC)", "time_is_shared_with": ["revPBE, Hill's mean", "revPBE"]}, {"method": "RPBE", "program": "our DFT code", "structure_from": "RPBE", "calculation": "small strains", "values": {"isotropic shear modulus": 21.4, "isotropic Young's modulus": 46.0, "isotropic Poisson's ratio": 0.0731, "elastic constant C₁₁": 31.8, "elastic constant C₁₂": -3.2, "elastic constant C₁₃": -0.1, "elastic constant C₃₃": 79.8, "elastic constant C₄₄": 29.2, "elastic constant C₆₆": 19.7}, "details": {"elastic constant C₁₁": "with a, b and c as the axes of 4.34, 9.21 and 7.78 Å", "elastic constant C₁₂": "with a, b and c as the axes of 4.34, 9.21 and 7.78 Å", "elastic constant C₁₃": "with a, b and c as the axes of 4.34, 9.21 and 7.78 Å", "elastic constant C₃₃": "with a, b and c as the axes of 4.34, 9.21 and 7.78 Å", "elastic constant C₄₄": "with a, b and c as the axes of 4.34, 9.21 and 7.78 Å", "elastic constant C₆₆": "with a, b and c as the axes of 4.34, 9.21 and 7.78 Å"}, "vCPU_hours": 0.27, "longest_run": "Our DFT code, RPBE relaxation in a fixed cell for the elastic constants (18 atoms, 144 k-points, 5 steps): 23 s on 16 vCPUs (AMD EPYC)", "time_is_shared_with": ["RPBE, Hill's mean", "RPBE, Reuss's bound, as under hydrostatic pressure"]}, {"method": "RPBE, Hill's mean", "program": "our DFT code", "structure_from": "RPBE", "calculation": "small strains", "values": {"bulk modulus": 18.0}, "vCPU_hours": 0.27, "longest_run": "Our DFT code, RPBE relaxation in a fixed cell for the elastic constants (18 atoms, 144 k-points, 5 steps): 23 s on 16 vCPUs (AMD EPYC)", "time_is_shared_with": ["RPBE, Reuss's bound, as under hydrostatic pressure", "RPBE"]}, {"method": "RPBE, Reuss's bound, as under hydrostatic pressure", "program": "our DFT code", "structure_from": "RPBE", "calculation": "small strains", "values": {"bulk modulus": 16.1}, "vCPU_hours": 0.27, "longest_run": "Our DFT code, RPBE relaxation in a fixed cell for the elastic constants (18 atoms, 144 k-points, 5 steps): 23 s on 16 vCPUs (AMD EPYC)", "time_is_shared_with": ["RPBE, Hill's mean", "RPBE"]}], "GGAs with dispersion forces": [{"method": "BEEF-vdW", "program": "VASP 6.6.1", "structure_from": "BEEF-vdW", "calculation": "small strains", "values": {"isotropic shear modulus": 21.3, "isotropic Young's modulus": 48.5, "isotropic Poisson's ratio": 0.139, "elastic constant C₁₁": 41.6, "elastic constant C₁₂": 0.3, "elastic constant C₁₃": 0.7, "elastic constant C₃₃": 86.5, "elastic constant C₄₄": 35.5, "elastic constant C₆₆": 14.0}, "details": {"elastic constant C₁₁": "with a, b and c as the axes of 4.29, 9.22 and 7.75 Å", "elastic constant C₁₂": "with a, b and c as the axes of 4.29, 9.22 and 7.75 Å", "elastic constant C₁₃": "with a, b and c as the axes of 4.29, 9.22 and 7.75 Å", "elastic constant C₃₃": "with a, b and c as the axes of 4.29, 9.22 and 7.75 Å", "elastic constant C₄₄": "with a, b and c as the axes of 4.29, 9.22 and 7.75 Å", "elastic constant C₆₆": "with a, b and c as the axes of 4.29, 9.22 and 7.75 Å"}}, {"method": "BEEF-vdW, Hill's mean", "program": "VASP 6.6.1", "structure_from": "BEEF-vdW", "calculation": "small strains", "values": {"bulk modulus": 22.4}}, {"method": "BEEF-vdW, Reuss's bound, as under hydrostatic pressure", "program": "VASP 6.6.1", "structure_from": "BEEF-vdW", "calculation": "small strains", "values": {"bulk modulus": 21.0}}, {"method": "optB86b-vdW", "program": "VASP 6.6.1", "structure_from": "optB86b-vdW", "calculation": "small strains", "values": {"isotropic shear modulus": 26.4, "isotropic Young's modulus": 59.6, "isotropic Poisson's ratio": 0.127, "elastic constant C₁₁": 52.1, "elastic constant C₁₂": 1.8, "elastic constant C₁₃": 2.8, "elastic constant C₃₃": 91.3, "elastic constant C₄₄": 32.9, "elastic constant C₆₆": 24.3}, "details": {"elastic constant C₁₁": "with a, b and c as the axes of 4.08, 8.94 and 7.63 Å", "elastic constant C₁₂": "with a, b and c as the axes of 4.08, 8.94 and 7.63 Å", "elastic constant C₁₃": "with a, b and c as the axes of 4.08, 8.94 and 7.63 Å", "elastic constant C₃₃": "with a, b and c as the axes of 4.08, 8.94 and 7.63 Å", "elastic constant C₄₄": "with a, b and c as the axes of 4.08, 8.94 and 7.63 Å", "elastic constant C₆₆": "with a, b and c as the axes of 4.08, 8.94 and 7.63 Å"}}, {"method": "optB86b-vdW, Hill's mean", "program": "VASP 6.6.1", "structure_from": "optB86b-vdW", "calculation": "small strains", "values": {"bulk modulus": 26.6}}, {"method": "optB86b-vdW, Reuss's bound, as under hydrostatic pressure", "program": "VASP 6.6.1", "structure_from": "optB86b-vdW", "calculation": "small strains", "values": {"bulk modulus": 25.6}}, {"method": "optB88-vdW", "program": "VASP 6.6.1", "structure_from": "optB88-vdW", "calculation": "small strains", "values": {"isotropic shear modulus": 25.4, "isotropic Young's modulus": 57.4, "isotropic Poisson's ratio": 0.13, "elastic constant C₁₁": 48.9, "elastic constant C₁₂": 1.3, "elastic constant C₁₃": 2.3, "elastic constant C₃₃": 90.7, "elastic constant C₄₄": 32.8, "elastic constant C₆₆": 22.9}, "details": {"elastic constant C₁₁": "with a, b and c as the axes of 4.12, 9.02 and 7.64 Å", "elastic constant C₁₂": "with a, b and c as the axes of 4.12, 9.02 and 7.64 Å", "elastic constant C₁₃": "with a, b and c as the axes of 4.12, 9.02 and 7.64 Å", "elastic constant C₃₃": "with a, b and c as the axes of 4.12, 9.02 and 7.64 Å", "elastic constant C₄₄": "with a, b and c as the axes of 4.12, 9.02 and 7.64 Å", "elastic constant C₆₆": "with a, b and c as the axes of 4.12, 9.02 and 7.64 Å"}}, {"method": "optB88-vdW, Hill's mean", "program": "VASP 6.6.1", "structure_from": "optB88-vdW", "calculation": "small strains", "values": {"bulk modulus": 25.8}}, {"method": "optB88-vdW, Reuss's bound, as under hydrostatic pressure", "program": "VASP 6.6.1", "structure_from": "optB88-vdW", "calculation": "small strains", "values": {"bulk modulus": 24.6}}, {"method": "PBE+D3", "program": "our DFT code", "structure_from": "PBE+D3", "calculation": "small strains", "values": {"isotropic shear modulus": 29.2, "isotropic Young's modulus": 65.6, "isotropic Poisson's ratio": 0.124, "elastic constant C₁₁": 59.1, "elastic constant C₁₂": 2.4, "elastic constant C₁₃": 3.0, "elastic constant C₃₃": 97.3, "elastic constant C₄₄": 34.5, "elastic constant C₆₆": 27.8}, "details": {"elastic constant C₁₁": "with a, b and c as the axes of 3.96, 8.72 and 7.48 Å", "elastic constant C₁₂": "with a, b and c as the axes of 3.96, 8.72 and 7.48 Å", "elastic constant C₁₃": "with a, b and c as the axes of 3.96, 8.72 and 7.48 Å", "elastic constant C₃₃": "with a, b and c as the axes of 3.96, 8.72 and 7.48 Å", "elastic constant C₄₄": "with a, b and c as the axes of 3.96, 8.72 and 7.48 Å", "elastic constant C₆₆": "with a, b and c as the axes of 3.96, 8.72 and 7.48 Å"}, "vCPU_hours": 0.27, "longest_run": "Our DFT code, PBE+D3 relaxation in a fixed cell for the elastic constants (18 atoms, 144 k-points, 5 steps): 17 s on 16 vCPUs (AMD EPYC)", "time_is_shared_with": ["PBE+D3, Hill's mean", "PBE+D3, Reuss's bound, as under hydrostatic pressure"]}, {"method": "PBE+D3, Hill's mean", "program": "our DFT code", "structure_from": "PBE+D3", "calculation": "small strains", "values": {"bulk modulus": 29.1}, "vCPU_hours": 0.27, "longest_run": "Our DFT code, PBE+D3 relaxation in a fixed cell for the elastic constants (18 atoms, 144 k-points, 5 steps): 17 s on 16 vCPUs (AMD EPYC)", "time_is_shared_with": ["PBE+D3, Reuss's bound, as under hydrostatic pressure", "PBE+D3"]}, {"method": "PBE+D3, Reuss's bound, as under hydrostatic pressure", "program": "our DFT code", "structure_from": "PBE+D3", "calculation": "small strains", "values": {"bulk modulus": 28.2}, "vCPU_hours": 0.27, "longest_run": "Our DFT code, PBE+D3 relaxation in a fixed cell for the elastic constants (18 atoms, 144 k-points, 5 steps): 17 s on 16 vCPUs (AMD EPYC)", "time_is_shared_with": ["PBE+D3, Hill's mean", "PBE+D3"]}, {"method": "rev-vdW-DF2", "program": "VASP 6.6.1", "structure_from": "rev-vdW-DF2", "calculation": "small strains", "values": {"isotropic shear modulus": 26.2, "isotropic Young's modulus": 58.7, "isotropic Poisson's ratio": 0.119, "elastic constant C₁₁": 48.9, "elastic constant C₁₂": 1.2, "elastic constant C₁₃": 2.0, "elastic constant C₃₃": 91.1, "elastic constant C₄₄": 33.3, "elastic constant C₆₆": 23.9}, "details": {"elastic constant C₁₁": "with a, b and c as the axes of 4.08, 8.96 and 7.63 Å", "elastic constant C₁₂": "with a, b and c as the axes of 4.08, 8.96 and 7.63 Å", "elastic constant C₁₃": "with a, b and c as the axes of 4.08, 8.96 and 7.63 Å", "elastic constant C₃₃": "with a, b and c as the axes of 4.08, 8.96 and 7.63 Å", "elastic constant C₄₄": "with a, b and c as the axes of 4.08, 8.96 and 7.63 Å", "elastic constant C₆₆": "with a, b and c as the axes of 4.08, 8.96 and 7.63 Å"}}, {"method": "rev-vdW-DF2, Hill's mean", "program": "VASP 6.6.1", "structure_from": "rev-vdW-DF2", "calculation": "small strains", "values": {"bulk modulus": 25.6}}, {"method": "rev-vdW-DF2, Reuss's bound, as under hydrostatic pressure", "program": "VASP 6.6.1", "structure_from": "rev-vdW-DF2", "calculation": "small strains", "values": {"bulk modulus": 24.4}}, {"method": "revPBE+D3", "program": "our DFT code", "structure_from": "revPBE+D3", "calculation": "small strains", "values": {"bulk modulus": 31.0, "isotropic shear modulus": 31.3, "isotropic Young's modulus": 70.3, "isotropic Poisson's ratio": 0.122, "elastic constant C₁₁": 68.0, "elastic constant C₁₂": 2.5, "elastic constant C₁₃": 2.4, "elastic constant C₃₃": 99.9, "elastic constant C₄₄": 34.8, "elastic constant C₆₆": 30.8}, "details": {"elastic constant C₁₁": "with a, b and c as the axes of 3.87, 8.58 and 7.40 Å", "elastic constant C₁₂": "with a, b and c as the axes of 3.87, 8.58 and 7.40 Å", "elastic constant C₁₃": "with a, b and c as the axes of 3.87, 8.58 and 7.40 Å", "elastic constant C₃₃": "with a, b and c as the axes of 3.87, 8.58 and 7.40 Å", "elastic constant C₄₄": "with a, b and c as the axes of 3.87, 8.58 and 7.40 Å", "elastic constant C₆₆": "with a, b and c as the axes of 3.87, 8.58 and 7.40 Å"}, "vCPU_hours": 0.2, "longest_run": "Our DFT code, revPBE+D3 relaxation in a fixed cell for the elastic constants (18 atoms, 144 k-points, 4 steps): 9 s on 16 vCPUs (Intel Xeon)"}, {"method": "rVV10", "program": "VASP 6.6.1", "structure_from": "rVV10", "calculation": "small strains", "values": {"isotropic shear modulus": 25.0, "isotropic Young's modulus": 56.9, "isotropic Poisson's ratio": 0.139, "elastic constant C₁₁": 48.4, "elastic constant C₁₂": 2.2, "elastic constant C₁₃": 3.2, "elastic constant C₃₃": 90.3, "elastic constant C₄₄": 30.7, "elastic constant C₆₆": 22.8}, "details": {"elastic constant C₁₁": "with a, b and c as the axes of 4.12, 9.03 and 7.64 Å", "elastic constant C₁₂": "with a, b and c as the axes of 4.12, 9.03 and 7.64 Å", "elastic constant C₁₃": "with a, b and c as the axes of 4.12, 9.03 and 7.64 Å", "elastic constant C₃₃": "with a, b and c as the axes of 4.12, 9.03 and 7.64 Å", "elastic constant C₄₄": "with a, b and c as the axes of 4.12, 9.03 and 7.64 Å", "elastic constant C₆₆": "with a, b and c as the axes of 4.12, 9.03 and 7.64 Å"}}, {"method": "rVV10, Hill's mean", "program": "VASP 6.6.1", "structure_from": "rVV10", "calculation": "small strains", "values": {"bulk modulus": 26.3}}, {"method": "rVV10, Reuss's bound, as under hydrostatic pressure", "program": "VASP 6.6.1", "structure_from": "rVV10", "calculation": "small strains", "values": {"bulk modulus": 25.0}}, {"method": "vdW-DF-cx", "program": "VASP 6.6.1", "structure_from": "vdW-DF-cx", "calculation": "small strains", "values": {"isotropic shear modulus": 26.2, "isotropic Young's modulus": 58.9, "isotropic Poisson's ratio": 0.126, "elastic constant C₁₁": 52.1, "elastic constant C₁₂": 1.5, "elastic constant C₁₃": 2.4, "elastic constant C₃₃": 90.6, "elastic constant C₄₄": 31.1, "elastic constant C₆₆": 24.8}, "details": {"elastic constant C₁₁": "with a, b and c as the axes of 4.05, 8.90 and 7.63 Å", "elastic constant C₁₂": "with a, b and c as the axes of 4.05, 8.90 and 7.63 Å", "elastic constant C₁₃": "with a, b and c as the axes of 4.05, 8.90 and 7.63 Å", "elastic constant C₃₃": "with a, b and c as the axes of 4.05, 8.90 and 7.63 Å", "elastic constant C₄₄": "with a, b and c as the axes of 4.05, 8.90 and 7.63 Å", "elastic constant C₆₆": "with a, b and c as the axes of 4.05, 8.90 and 7.63 Å"}}, {"method": "vdW-DF-cx, Hill's mean", "program": "VASP 6.6.1", "structure_from": "vdW-DF-cx", "calculation": "small strains", "values": {"bulk modulus": 26.3}}, {"method": "vdW-DF-cx, Reuss's bound, as under hydrostatic pressure", "program": "VASP 6.6.1", "structure_from": "vdW-DF-cx", "calculation": "small strains", "values": {"bulk modulus": 25.3}}, {"method": "vdW-DF2", "program": "VASP 6.6.1", "structure_from": "vdW-DF2", "calculation": "small strains", "values": {"isotropic shear modulus": 23.3, "isotropic Young's modulus": 53.0, "isotropic Poisson's ratio": 0.136, "elastic constant C₁₁": 42.5, "elastic constant C₁₂": 1.2, "elastic constant C₁₃": 2.6, "elastic constant C₃₃": 87.1, "elastic constant C₄₄": 34.9, "elastic constant C₆₆": 21.9}, "details": {"elastic constant C₁₁": "with a, b and c as the axes of 4.30, 9.32 and 7.75 Å", "elastic constant C₁₂": "with a, b and c as the axes of 4.30, 9.32 and 7.75 Å", "elastic constant C₁₃": "with a, b and c as the axes of 4.30, 9.32 and 7.75 Å", "elastic constant C₃₃": "with a, b and c as the axes of 4.30, 9.32 and 7.75 Å", "elastic constant C₄₄": "with a, b and c as the axes of 4.30, 9.32 and 7.75 Å", "elastic constant C₆₆": "with a, b and c as the axes of 4.30, 9.32 and 7.75 Å"}}, {"method": "vdW-DF2, Hill's mean", "program": "VASP 6.6.1", "structure_from": "vdW-DF2", "calculation": "small strains", "values": {"bulk modulus": 24.3}}, {"method": "vdW-DF2, Reuss's bound, as under hydrostatic pressure", "program": "VASP 6.6.1", "structure_from": "vdW-DF2", "calculation": "small strains", "values": {"bulk modulus": 22.7}}, {"method": "vdW-DF3-opt2", "program": "VASP 6.6.1", "structure_from": "vdW-DF3-opt2", "calculation": "small strains", "values": {"isotropic shear modulus": 26.9, "isotropic Young's modulus": 60.7, "isotropic Poisson's ratio": 0.127, "elastic constant C₁₁": 52.7, "elastic constant C₁₂": 1.9, "elastic constant C₁₃": 2.8, "elastic constant C₃₃": 92.9, "elastic constant C₄₄": 33.7, "elastic constant C₆₆": 24.3}, "details": {"elastic constant C₁₁": "with a, b and c as the axes of 4.05, 8.91 and 7.60 Å", "elastic constant C₁₂": "with a, b and c as the axes of 4.05, 8.91 and 7.60 Å", "elastic constant C₁₃": "with a, b and c as the axes of 4.05, 8.91 and 7.60 Å", "elastic constant C₃₃": "with a, b and c as the axes of 4.05, 8.91 and 7.60 Å", "elastic constant C₄₄": "with a, b and c as the axes of 4.05, 8.91 and 7.60 Å", "elastic constant C₆₆": "with a, b and c as the axes of 4.05, 8.91 and 7.60 Å"}}, {"method": "vdW-DF3-opt2, Hill's mean", "program": "VASP 6.6.1", "structure_from": "vdW-DF3-opt2", "calculation": "small strains", "values": {"bulk modulus": 27.2}}, {"method": "vdW-DF3-opt2, Reuss's bound, as under hydrostatic pressure", "program": "VASP 6.6.1", "structure_from": "vdW-DF3-opt2", "calculation": "small strains", "values": {"bulk modulus": 26.1}}], "meta-GGAs": [{"method": "LAK", "program": "VASP 6.6.1", "structure_from": "LAK", "calculation": "small strains", "values": {"isotropic shear modulus": 24.6, "isotropic Young's modulus": 56.0, "isotropic Poisson's ratio": 0.137, "elastic constant C₁₁": 47.0, "elastic constant C₁₂": 2.5, "elastic constant C₁₃": 3.4, "elastic constant C₃₃": 91.0, "elastic constant C₄₄": 32.8, "elastic constant C₆₆": 23.2}, "details": {"elastic constant C₁₁": "with a, b and c as the axes of 4.17, 9.09 and 7.68 Å", "elastic constant C₁₂": "with a, b and c as the axes of 4.17, 9.09 and 7.68 Å", "elastic constant C₁₃": "with a, b and c as the axes of 4.17, 9.09 and 7.68 Å", "elastic constant C₃₃": "with a, b and c as the axes of 4.17, 9.09 and 7.68 Å", "elastic constant C₄₄": "with a, b and c as the axes of 4.17, 9.09 and 7.68 Å", "elastic constant C₆₆": "with a, b and c as the axes of 4.17, 9.09 and 7.68 Å"}}, {"method": "LAK, Hill's mean", "program": "VASP 6.6.1", "structure_from": "LAK", "calculation": "small strains", "values": {"bulk modulus": 25.7}}, {"method": "LAK, Reuss's bound, as under hydrostatic pressure", "program": "VASP 6.6.1", "structure_from": "LAK", "calculation": "small strains", "values": {"bulk modulus": 24.4}}, {"method": "MS2", "program": "VASP 6.6.1", "structure_from": "MS2", "calculation": "small strains", "values": {"isotropic shear modulus": 26.7, "isotropic Young's modulus": 59.9, "isotropic Poisson's ratio": 0.122, "elastic constant C₁₁": 49.4, "elastic constant C₁₂": 0.7, "elastic constant C₁₃": 2.1, "elastic constant C₃₃": 96.0, "elastic constant C₄₄": 33.8, "elastic constant C₆₆": 25.3}, "details": {"elastic constant C₁₁": "with a, b and c as the axes of 4.08, 8.89 and 7.60 Å", "elastic constant C₁₂": "with a, b and c as the axes of 4.08, 8.89 and 7.60 Å", "elastic constant C₁₃": "with a, b and c as the axes of 4.08, 8.89 and 7.60 Å", "elastic constant C₃₃": "with a, b and c as the axes of 4.08, 8.89 and 7.60 Å", "elastic constant C₄₄": "with a, b and c as the axes of 4.08, 8.89 and 7.60 Å", "elastic constant C₆₆": "with a, b and c as the axes of 4.08, 8.89 and 7.60 Å"}}, {"method": "MS2, Hill's mean", "program": "VASP 6.6.1", "structure_from": "MS2", "calculation": "small strains", "values": {"bulk modulus": 26.4}}, {"method": "MS2, Reuss's bound, as under hydrostatic pressure", "program": "VASP 6.6.1", "structure_from": "MS2", "calculation": "small strains", "values": {"bulk modulus": 24.9}}, {"method": "OFR2", "program": "VASP 6.6.1", "structure_from": "OFR2", "calculation": "small strains", "values": {"isotropic shear modulus": 26.3, "isotropic Young's modulus": 59.8, "isotropic Poisson's ratio": 0.136, "elastic constant C₁₁": 53.2, "elastic constant C₁₂": 2.8, "elastic constant C₁₃": 3.3, "elastic constant C₃₃": 91.4, "elastic constant C₄₄": 32.2, "elastic constant C₆₆": 25.1}, "details": {"elastic constant C₁₁": "with a, b and c as the axes of 4.07, 8.90 and 7.62 Å", "elastic constant C₁₂": "with a, b and c as the axes of 4.07, 8.90 and 7.62 Å", "elastic constant C₁₃": "with a, b and c as the axes of 4.07, 8.90 and 7.62 Å", "elastic constant C₃₃": "with a, b and c as the axes of 4.07, 8.90 and 7.62 Å", "elastic constant C₄₄": "with a, b and c as the axes of 4.07, 8.90 and 7.62 Å", "elastic constant C₆₆": "with a, b and c as the axes of 4.07, 8.90 and 7.62 Å"}}, {"method": "OFR2, Hill's mean", "program": "VASP 6.6.1", "structure_from": "OFR2", "calculation": "small strains", "values": {"bulk modulus": 27.4}}, {"method": "OFR2, Reuss's bound, as under hydrostatic pressure", "program": "VASP 6.6.1", "structure_from": "OFR2", "calculation": "small strains", "values": {"bulk modulus": 26.4}}, {"method": "revTPSS", "program": "VASP 6.6.1", "structure_from": "revTPSS", "calculation": "small strains", "values": {"isotropic shear modulus": 26.8, "isotropic Young's modulus": 57.8, "isotropic Poisson's ratio": 0.0793, "elastic constant C₁₁": 42.7, "elastic constant C₁₂": -3.1, "elastic constant C₁₃": 0.2, "elastic constant C₃₃": 94.3, "elastic constant C₄₄": 35.1, "elastic constant C₆₆": 25.6}, "details": {"elastic constant C₁₁": "with a, b and c as the axes of 4.09, 8.94 and 7.66 Å", "elastic constant C₁₂": "with a, b and c as the axes of 4.09, 8.94 and 7.66 Å", "elastic constant C₁₃": "with a, b and c as the axes of 4.09, 8.94 and 7.66 Å", "elastic constant C₃₃": "with a, b and c as the axes of 4.09, 8.94 and 7.66 Å", "elastic constant C₄₄": "with a, b and c as the axes of 4.09, 8.94 and 7.66 Å", "elastic constant C₆₆": "with a, b and c as the axes of 4.09, 8.94 and 7.66 Å"}}, {"method": "revTPSS, Hill's mean", "program": "VASP 6.6.1", "structure_from": "revTPSS", "calculation": "small strains", "values": {"bulk modulus": 22.9}}, {"method": "revTPSS, Reuss's bound, as under hydrostatic pressure", "program": "VASP 6.6.1", "structure_from": "revTPSS", "calculation": "small strains", "values": {"bulk modulus": 21.1}}, {"method": "r²SCAN", "program": "our DFT code", "structure_from": "r²SCAN", "calculation": "small strains", "values": {"isotropic shear modulus": 26.4, "isotropic Young's modulus": 59.7, "isotropic Poisson's ratio": 0.132, "elastic constant C₁₁": 50.2, "elastic constant C₁₂": 2.0, "elastic constant C₁₃": 3.0, "elastic constant C₃₃": 94.7, "elastic constant C₄₄": 33.5, "elastic constant C₆₆": 25.0}, "details": {"elastic constant C₁₁": "with a, b and c as the axes of 4.10, 8.95 and 7.63 Å", "elastic constant C₁₂": "with a, b and c as the axes of 4.10, 8.95 and 7.63 Å", "elastic constant C₁₃": "with a, b and c as the axes of 4.10, 8.95 and 7.63 Å", "elastic constant C₃₃": "with a, b and c as the axes of 4.10, 8.95 and 7.63 Å", "elastic constant C₄₄": "with a, b and c as the axes of 4.10, 8.95 and 7.63 Å", "elastic constant C₆₆": "with a, b and c as the axes of 4.10, 8.95 and 7.63 Å"}, "vCPU_hours": 0.31, "longest_run": "Our DFT code, r²SCAN relaxation in a fixed cell for the elastic constants (18 atoms, 144 k-points, 5 steps): 19 s on 16 vCPUs (AMD EPYC)", "time_is_shared_with": ["r²SCAN, Hill's mean", "r²SCAN, Reuss's bound, as under hydrostatic pressure"]}, {"method": "r²SCAN", "program": "VASP 6.6.1", "structure_from": "r²SCAN", "calculation": "small strains", "values": {"isotropic shear modulus": 25.7, "isotropic Young's modulus": 58.1, "isotropic Poisson's ratio": 0.13, "elastic constant C₁₁": 48.1, "elastic constant C₁₂": 2.1, "elastic constant C₁₃": 2.5, "elastic constant C₃₃": 92.2, "elastic constant C₄₄": 32.7, "elastic constant C₆₆": 24.4}, "details": {"elastic constant C₁₁": "with a, b and c as the axes of 4.11, 8.98 and 7.65 Å", "elastic constant C₁₂": "with a, b and c as the axes of 4.11, 8.98 and 7.65 Å", "elastic constant C₁₃": "with a, b and c as the axes of 4.11, 8.98 and 7.65 Å", "elastic constant C₃₃": "with a, b and c as the axes of 4.11, 8.98 and 7.65 Å", "elastic constant C₄₄": "with a, b and c as the axes of 4.11, 8.98 and 7.65 Å", "elastic constant C₆₆": "with a, b and c as the axes of 4.11, 8.98 and 7.65 Å"}}, {"method": "r²SCAN+D3", "program": "our DFT code", "structure_from": "r²SCAN+D3", "calculation": "small strains", "values": {"isotropic shear modulus": 28.2, "isotropic Young's modulus": 64.2, "isotropic Poisson's ratio": 0.138, "elastic constant C₁₁": 57.1, "elastic constant C₁₂": 3.2, "elastic constant C₁₃": 3.6, "elastic constant C₃₃": 98.4, "elastic constant C₄₄": 34.5, "elastic constant C₆₆": 27.2}, "details": {"elastic constant C₁₁": "with a, b and c as the axes of 4.03, 8.86 and 7.57 Å", "elastic constant C₁₂": "with a, b and c as the axes of 4.03, 8.86 and 7.57 Å", "elastic constant C₁₃": "with a, b and c as the axes of 4.03, 8.86 and 7.57 Å", "elastic constant C₃₃": "with a, b and c as the axes of 4.03, 8.86 and 7.57 Å", "elastic constant C₄₄": "with a, b and c as the axes of 4.03, 8.86 and 7.57 Å", "elastic constant C₆₆": "with a, b and c as the axes of 4.03, 8.86 and 7.57 Å"}, "vCPU_hours": 0.24, "longest_run": "Our DFT code, r²SCAN+D3 relaxation in a fixed cell for the elastic constants (18 atoms, 144 k-points, 4 steps): 13 s on 16 vCPUs (Intel Xeon)", "time_is_shared_with": ["r²SCAN+D3, Hill's mean", "r²SCAN+D3, Reuss's bound, as under hydrostatic pressure"]}, {"method": "r²SCAN+D3, Hill's mean", "program": "our DFT code", "structure_from": "r²SCAN+D3", "calculation": "small strains", "values": {"bulk modulus": 29.5}, "vCPU_hours": 0.24, "longest_run": "Our DFT code, r²SCAN+D3 relaxation in a fixed cell for the elastic constants (18 atoms, 144 k-points, 4 steps): 13 s on 16 vCPUs (Intel Xeon)", "time_is_shared_with": ["r²SCAN+D3, Reuss's bound, as under hydrostatic pressure", "r²SCAN+D3"]}, {"method": "r²SCAN+D3, Reuss's bound, as under hydrostatic pressure", "program": "our DFT code", "structure_from": "r²SCAN+D3", "calculation": "small strains", "values": {"bulk modulus": 28.5}, "vCPU_hours": 0.24, "longest_run": "Our DFT code, r²SCAN+D3 relaxation in a fixed cell for the elastic constants (18 atoms, 144 k-points, 4 steps): 13 s on 16 vCPUs (Intel Xeon)", "time_is_shared_with": ["r²SCAN+D3, Hill's mean", "r²SCAN+D3"]}, {"method": "r²SCAN+D4", "program": "our DFT code", "structure_from": "r²SCAN+D4", "calculation": "small strains", "values": {"isotropic shear modulus": 27.2, "isotropic Young's modulus": 61.9, "isotropic Poisson's ratio": 0.136, "elastic constant C₁₁": 53.5, "elastic constant C₁₂": 2.7, "elastic constant C₁₃": 3.5, "elastic constant C₃₃": 96.7, "elastic constant C₄₄": 33.9, "elastic constant C₆₆": 26.1}, "details": {"elastic constant C₁₁": "with a, b and c as the axes of 4.06, 8.90 and 7.60 Å", "elastic constant C₁₂": "with a, b and c as the axes of 4.06, 8.90 and 7.60 Å", "elastic constant C₁₃": "with a, b and c as the axes of 4.06, 8.90 and 7.60 Å", "elastic constant C₃₃": "with a, b and c as the axes of 4.06, 8.90 and 7.60 Å", "elastic constant C₄₄": "with a, b and c as the axes of 4.06, 8.90 and 7.60 Å", "elastic constant C₆₆": "with a, b and c as the axes of 4.06, 8.90 and 7.60 Å"}, "vCPU_hours": 0.45, "longest_run": "Our DFT code, r²SCAN+D4 relaxation in a fixed cell for the elastic constants (18 atoms, 144 k-points, 5 steps): 25 s on 16 vCPUs (AMD EPYC)", "time_is_shared_with": ["r²SCAN+D4, Hill's mean", "r²SCAN+D4, Reuss's bound, as under hydrostatic pressure"]}, {"method": "r²SCAN+D4, Hill's mean", "program": "our DFT code", "structure_from": "r²SCAN+D4", "calculation": "small strains", "values": {"bulk modulus": 28.4}, "vCPU_hours": 0.45, "longest_run": "Our DFT code, r²SCAN+D4 relaxation in a fixed cell for the elastic constants (18 atoms, 144 k-points, 5 steps): 25 s on 16 vCPUs (AMD EPYC)", "time_is_shared_with": ["r²SCAN+D4, Reuss's bound, as under hydrostatic pressure", "r²SCAN+D4"]}, {"method": "r²SCAN+D4, Reuss's bound, as under hydrostatic pressure", "program": "our DFT code", "structure_from": "r²SCAN+D4", "calculation": "small strains", "values": {"bulk modulus": 27.2}, "vCPU_hours": 0.45, "longest_run": "Our DFT code, r²SCAN+D4 relaxation in a fixed cell for the elastic constants (18 atoms, 144 k-points, 5 steps): 25 s on 16 vCPUs (AMD EPYC)", "time_is_shared_with": ["r²SCAN+D4, Hill's mean", "r²SCAN+D4"]}, {"method": "r²SCAN+rVV10", "program": "our DFT code", "structure_from": "r²SCAN+rVV10", "calculation": "small strains", "values": {"isotropic shear modulus": 27.3, "isotropic Young's modulus": 62.4, "isotropic Poisson's ratio": 0.141, "elastic constant C₁₁": 54.9, "elastic constant C₁₂": 3.3, "elastic constant C₁₃": 3.9, "elastic constant C₃₃": 96.6, "elastic constant C₄₄": 33.9, "elastic constant C₆₆": 26.2}, "details": {"elastic constant C₁₁": "with a, b and c as the axes of 4.06, 8.91 and 7.61 Å", "elastic constant C₁₂": "with a, b and c as the axes of 4.06, 8.91 and 7.61 Å", "elastic constant C₁₃": "with a, b and c as the axes of 4.06, 8.91 and 7.61 Å", "elastic constant C₃₃": "with a, b and c as the axes of 4.06, 8.91 and 7.61 Å", "elastic constant C₄₄": "with a, b and c as the axes of 4.06, 8.91 and 7.61 Å", "elastic constant C₆₆": "with a, b and c as the axes of 4.06, 8.91 and 7.61 Å"}, "vCPU_hours": 0.18, "longest_run": "Our DFT code, r²SCAN+rVV10 relaxation in a fixed cell for the elastic constants (18 atoms, 144 k-points, 4 steps): 8 s on 16 vCPUs (Intel Xeon)", "time_is_shared_with": ["r²SCAN+rVV10, Hill's mean", "r²SCAN+rVV10, Reuss's bound, as under hydrostatic pressure"]}, {"method": "r²SCAN+rVV10, Hill's mean", "program": "our DFT code", "structure_from": "r²SCAN+rVV10", "calculation": "small strains", "values": {"bulk modulus": 29.0}, "vCPU_hours": 0.18, "longest_run": "Our DFT code, r²SCAN+rVV10 relaxation in a fixed cell for the elastic constants (18 atoms, 144 k-points, 4 steps): 8 s on 16 vCPUs (Intel Xeon)", "time_is_shared_with": ["r²SCAN+rVV10, Reuss's bound, as under hydrostatic pressure", "r²SCAN+rVV10"]}, {"method": "r²SCAN+rVV10, Reuss's bound, as under hydrostatic pressure", "program": "our DFT code", "structure_from": "r²SCAN+rVV10", "calculation": "small strains", "values": {"bulk modulus": 27.9}, "vCPU_hours": 0.18, "longest_run": "Our DFT code, r²SCAN+rVV10 relaxation in a fixed cell for the elastic constants (18 atoms, 144 k-points, 4 steps): 8 s on 16 vCPUs (Intel Xeon)", "time_is_shared_with": ["r²SCAN+rVV10, Hill's mean", "r²SCAN+rVV10"]}, {"method": "r²SCAN, Hill's mean", "program": "our DFT code", "structure_from": "r²SCAN", "calculation": "small strains", "values": {"bulk modulus": 27.1}, "vCPU_hours": 0.31, "longest_run": "Our DFT code, r²SCAN relaxation in a fixed cell for the elastic constants (18 atoms, 144 k-points, 5 steps): 19 s on 16 vCPUs (AMD EPYC)", "time_is_shared_with": ["r²SCAN, Reuss's bound, as under hydrostatic pressure", "r²SCAN"]}, {"method": "r²SCAN, Hill's mean", "program": "VASP 6.6.1", "structure_from": "r²SCAN", "calculation": "small strains", "values": {"bulk modulus": 26.1}}, {"method": "r²SCAN, Reuss's bound at 300 K", "program": "Our DFT code; the learned potential PET-OMAD; the learned potential PET-MAD; the learned potential PET-OMat", "structure_from": "r²SCAN", "calculation": "quasi-harmonic phonons", "notes": ["Learned potentials only chose its wavevectors and screened its stability."], "values": {"bulk modulus": 20.6}, "details": {"bulk modulus": "and 25.1 at 0 K without vibrations"}, "vCPU_hours": 1.4, "longest_run": "Our DFT code, r²SCAN single point (36 atoms, 36 k-points): 11 s on 16 vCPUs (AMD EPYC)"}, {"method": "r²SCAN, Reuss's bound, as under hydrostatic pressure", "program": "our DFT code", "structure_from": "r²SCAN", "calculation": "small strains", "values": {"bulk modulus": 25.8}, "vCPU_hours": 0.31, "longest_run": "Our DFT code, r²SCAN relaxation in a fixed cell for the elastic constants (18 atoms, 144 k-points, 5 steps): 19 s on 16 vCPUs (AMD EPYC)", "time_is_shared_with": ["r²SCAN, Hill's mean", "r²SCAN"]}, {"method": "r²SCAN, Reuss's bound, as under hydrostatic pressure", "program": "VASP 6.6.1", "structure_from": "r²SCAN", "calculation": "small strains", "values": {"bulk modulus": 24.8}}, {"method": "SCAN", "program": "VASP 6.6.1", "structure_from": "SCAN", "calculation": "small strains", "values": {"isotropic shear modulus": 26.2, "isotropic Young's modulus": 59.5, "isotropic Poisson's ratio": 0.134, "elastic constant C₁₁": 50.1, "elastic constant C₁₂": 2.5, "elastic constant C₁₃": 2.9, "elastic constant C₃₃": 94.7, "elastic constant C₄₄": 33.6, "elastic constant C₆₆": 25.2}, "details": {"elastic constant C₁₁": "with a, b and c as the axes of 4.09, 8.93 and 7.61 Å", "elastic constant C₁₂": "with a, b and c as the axes of 4.09, 8.93 and 7.61 Å", "elastic constant C₁₃": "with a, b and c as the axes of 4.09, 8.93 and 7.61 Å", "elastic constant C₃₃": "with a, b and c as the axes of 4.09, 8.93 and 7.61 Å", "elastic constant C₄₄": "with a, b and c as the axes of 4.09, 8.93 and 7.61 Å", "elastic constant C₆₆": "with a, b and c as the axes of 4.09, 8.93 and 7.61 Å"}}, {"method": "SCAN, Hill's mean", "program": "VASP 6.6.1", "structure_from": "SCAN", "calculation": "small strains", "values": {"bulk modulus": 27.1}}, {"method": "SCAN, Reuss's bound, as under hydrostatic pressure", "program": "VASP 6.6.1", "structure_from": "SCAN", "calculation": "small strains", "values": {"bulk modulus": 25.8}}], "hybrid functionals": [{"method": "B3LYP", "program": "our DFT code", "structure_from": "B3LYP", "calculation": "small strains in a hybrid", "notes": ["Our DFT code strained the relaxed crystal in B3LYP. Its stresses are corrected for a coarse k-mesh by runs of r²SCAN."], "values": {"isotropic shear modulus": 22.7, "isotropic Young's modulus": 50.4, "isotropic Poisson's ratio": 0.11, "elastic constant C₁₁": 37.5, "elastic constant C₁₂": -1.3, "elastic constant C₁₃": 1.1, "elastic constant C₃₃": 87.5, "elastic constant C₄₄": 32.8, "elastic constant C₆₆": 20.2}, "details": {"elastic constant C₁₁": "with a, b and c as the axes of 4.30, 9.19 and 7.71 Å", "elastic constant C₁₂": "with a, b and c as the axes of 4.30, 9.19 and 7.71 Å", "elastic constant C₁₃": "with a, b and c as the axes of 4.30, 9.19 and 7.71 Å", "elastic constant C₃₃": "with a, b and c as the axes of 4.30, 9.19 and 7.71 Å", "elastic constant C₄₄": "with a, b and c as the axes of 4.30, 9.19 and 7.71 Å", "elastic constant C₆₆": "with a, b and c as the axes of 4.30, 9.19 and 7.71 Å"}, "vCPU_hours": 1.3, "longest_run": "Our DFT code, B3LYP relaxation in a fixed cell for the elastic constants (18 atoms, 24 k-points, 6 steps): 54 s on 16 vCPUs (Intel Xeon)", "time_is_shared_with": ["B3LYP, Hill's mean", "B3LYP, Reuss's bound, as under hydrostatic pressure"]}, {"method": "B3LYP, Hill's mean", "program": "our DFT code", "structure_from": "B3LYP", "calculation": "small strains in a hybrid", "notes": ["Our DFT code strained the relaxed crystal in B3LYP. Its stresses are corrected for a coarse k-mesh by runs of r²SCAN."], "values": {"bulk modulus": 21.5}, "vCPU_hours": 1.3, "longest_run": "Our DFT code, B3LYP relaxation in a fixed cell for the elastic constants (18 atoms, 24 k-points, 6 steps): 54 s on 16 vCPUs (Intel Xeon)", "time_is_shared_with": ["B3LYP, Reuss's bound, as under hydrostatic pressure", "B3LYP"]}, {"method": "B3LYP, Reuss's bound, as under hydrostatic pressure", "program": "our DFT code", "structure_from": "B3LYP", "calculation": "small strains in a hybrid", "notes": ["Our DFT code strained the relaxed crystal in B3LYP. Its stresses are corrected for a coarse k-mesh by runs of r²SCAN."], "values": {"bulk modulus": 19.7}, "vCPU_hours": 1.3, "longest_run": "Our DFT code, B3LYP relaxation in a fixed cell for the elastic constants (18 atoms, 24 k-points, 6 steps): 54 s on 16 vCPUs (Intel Xeon)", "time_is_shared_with": ["B3LYP, Hill's mean", "B3LYP"]}, {"method": "HSE06", "program": "our DFT code", "structure_from": "HSE06", "calculation": "small strains in HSE06", "notes": ["Our DFT code strained the relaxed crystal in HSE06. Its stresses are corrected for a coarse k-mesh by runs of r²SCAN."], "values": {"isotropic shear modulus": 25.9, "isotropic Young's modulus": 57.7, "isotropic Poisson's ratio": 0.116, "elastic constant C₁₁": 46.0, "elastic constant C₁₂": 0.3, "elastic constant C₁₃": 1.9, "elastic constant C₃₃": 93.4, "elastic constant C₄₄": 32.7, "elastic constant C₆₆": 24.3}, "details": {"elastic constant C₁₁": "with a, b and c as the axes of 4.12, 8.93 and 7.62 Å", "elastic constant C₁₂": "with a, b and c as the axes of 4.12, 8.93 and 7.62 Å", "elastic constant C₁₃": "with a, b and c as the axes of 4.12, 8.93 and 7.62 Å", "elastic constant C₃₃": "with a, b and c as the axes of 4.12, 8.93 and 7.62 Å", "elastic constant C₄₄": "with a, b and c as the axes of 4.12, 8.93 and 7.62 Å", "elastic constant C₆₆": "with a, b and c as the axes of 4.12, 8.93 and 7.62 Å"}, "vCPU_hours": 0.53, "longest_run": "Our DFT code, r²SCAN relaxation in a fixed cell for the elastic constants (18 atoms, 144 k-points, 5 steps): 14 s on 16 vCPUs (AMD EPYC)", "time_is_shared_with": ["HSE06, Hill's mean", "HSE06, Reuss's bound, as under hydrostatic pressure"]}, {"method": "HSE06+D3", "program": "our DFT code", "structure_from": "HSE06+D3", "calculation": "small strains in HSE06", "notes": ["Our DFT code strained the relaxed crystal in HSE06+D3. Its stresses are corrected for a coarse k-mesh by runs of r²SCAN+rVV10."], "values": {"isotropic shear modulus": 30.2, "isotropic Young's modulus": 68.1, "isotropic Poisson's ratio": 0.128, "elastic constant C₁₁": 62.2, "elastic constant C₁₂": 2.8, "elastic constant C₁₃": 2.8, "elastic constant C₃₃": 102, "elastic constant C₄₄": 35.2, "elastic constant C₆₆": 29.0}, "details": {"elastic constant C₁₁": "with a, b and c as the axes of 3.96, 8.72 and 7.49 Å", "elastic constant C₁₂": "with a, b and c as the axes of 3.96, 8.72 and 7.49 Å", "elastic constant C₁₃": "with a, b and c as the axes of 3.96, 8.72 and 7.49 Å", "elastic constant C₃₃": "with a, b and c as the axes of 3.96, 8.72 and 7.49 Å", "elastic constant C₄₄": "with a, b and c as the axes of 3.96, 8.72 and 7.49 Å", "elastic constant C₆₆": "with a, b and c as the axes of 3.96, 8.72 and 7.49 Å"}, "vCPU_hours": 0.48, "longest_run": "Our DFT code, r²SCAN+rVV10 relaxation in a fixed cell for the elastic constants (18 atoms, 144 k-points, 5 steps): 12 s on 16 vCPUs (Intel Xeon)", "time_is_shared_with": ["HSE06+D3, Hill's mean", "HSE06+D3, Reuss's bound, as under hydrostatic pressure"]}, {"method": "HSE06+D3, Hill's mean", "program": "our DFT code", "structure_from": "HSE06+D3", "calculation": "small strains in HSE06", "notes": ["Our DFT code strained the relaxed crystal in HSE06+D3. Its stresses are corrected for a coarse k-mesh by runs of r²SCAN+rVV10."], "values": {"bulk modulus": 30.5}, "vCPU_hours": 0.48, "longest_run": "Our DFT code, r²SCAN+rVV10 relaxation in a fixed cell for the elastic constants (18 atoms, 144 k-points, 5 steps): 12 s on 16 vCPUs (Intel Xeon)", "time_is_shared_with": ["HSE06+D3, Reuss's bound, as under hydrostatic pressure", "HSE06+D3"]}, {"method": "HSE06+D3, Reuss's bound, as under hydrostatic pressure", "program": "our DFT code", "structure_from": "HSE06+D3", "calculation": "small strains in HSE06", "notes": ["Our DFT code strained the relaxed crystal in HSE06+D3. Its stresses are corrected for a coarse k-mesh by runs of r²SCAN+rVV10."], "values": {"bulk modulus": 29.6}, "vCPU_hours": 0.48, "longest_run": "Our DFT code, r²SCAN+rVV10 relaxation in a fixed cell for the elastic constants (18 atoms, 144 k-points, 5 steps): 12 s on 16 vCPUs (Intel Xeon)", "time_is_shared_with": ["HSE06+D3, Hill's mean", "HSE06+D3"]}, {"method": "HSE06, Hill's mean", "program": "our DFT code", "structure_from": "HSE06", "calculation": "small strains in HSE06", "notes": ["Our DFT code strained the relaxed crystal in HSE06. Its stresses are corrected for a coarse k-mesh by runs of r²SCAN."], "values": {"bulk modulus": 25.0}, "vCPU_hours": 0.53, "longest_run": "Our DFT code, r²SCAN relaxation in a fixed cell for the elastic constants (18 atoms, 144 k-points, 5 steps): 14 s on 16 vCPUs (AMD EPYC)", "time_is_shared_with": ["HSE06, Reuss's bound, as under hydrostatic pressure", "HSE06"]}, {"method": "HSE06, Reuss's bound, as under hydrostatic pressure", "program": "our DFT code", "structure_from": "HSE06", "calculation": "small strains in HSE06", "notes": ["Our DFT code strained the relaxed crystal in HSE06. Its stresses are corrected for a coarse k-mesh by runs of r²SCAN."], "values": {"bulk modulus": 23.5}, "vCPU_hours": 0.53, "longest_run": "Our DFT code, r²SCAN relaxation in a fixed cell for the elastic constants (18 atoms, 144 k-points, 5 steps): 14 s on 16 vCPUs (AMD EPYC)", "time_is_shared_with": ["HSE06, Hill's mean", "HSE06"]}, {"method": "HSEsol", "program": "our DFT code", "structure_from": "HSEsol", "calculation": "small strains in a hybrid", "notes": ["Our DFT code strained the relaxed crystal in HSEsol. Its stresses are corrected for a coarse k-mesh by runs of r²SCAN."], "values": {"isotropic shear modulus": 28.0, "isotropic Young's modulus": 63.3, "isotropic Poisson's ratio": 0.13, "elastic constant C₁₁": 54.4, "elastic constant C₁₂": 2.6, "elastic constant C₁₃": 3.4, "elastic constant C₃₃": 97.4, "elastic constant C₄₄": 33.3, "elastic constant C₆₆": 26.3}, "details": {"elastic constant C₁₁": "with a, b and c as the axes of 4.02, 8.79 and 7.55 Å", "elastic constant C₁₂": "with a, b and c as the axes of 4.02, 8.79 and 7.55 Å", "elastic constant C₁₃": "with a, b and c as the axes of 4.02, 8.79 and 7.55 Å", "elastic constant C₃₃": "with a, b and c as the axes of 4.02, 8.79 and 7.55 Å", "elastic constant C₄₄": "with a, b and c as the axes of 4.02, 8.79 and 7.55 Å", "elastic constant C₆₆": "with a, b and c as the axes of 4.02, 8.79 and 7.55 Å"}, "vCPU_hours": 1.1, "longest_run": "Our DFT code, HSEsol relaxation in a fixed cell for the elastic constants (18 atoms, 24 k-points, 3 steps): 46 s on 16 vCPUs (AMD EPYC)", "time_is_shared_with": ["HSEsol, Hill's mean", "HSEsol, Reuss's bound, as under hydrostatic pressure"]}, {"method": "HSEsol, Hill's mean", "program": "our DFT code", "structure_from": "HSEsol", "calculation": "small strains in a hybrid", "notes": ["Our DFT code strained the relaxed crystal in HSEsol. Its stresses are corrected for a coarse k-mesh by runs of r²SCAN."], "values": {"bulk modulus": 28.6}, "vCPU_hours": 1.1, "longest_run": "Our DFT code, HSEsol relaxation in a fixed cell for the elastic constants (18 atoms, 24 k-points, 3 steps): 46 s on 16 vCPUs (AMD EPYC)", "time_is_shared_with": ["HSEsol, Reuss's bound, as under hydrostatic pressure", "HSEsol"]}, {"method": "HSEsol, Reuss's bound, as under hydrostatic pressure", "program": "our DFT code", "structure_from": "HSEsol", "calculation": "small strains in a hybrid", "notes": ["Our DFT code strained the relaxed crystal in HSEsol. Its stresses are corrected for a coarse k-mesh by runs of r²SCAN."], "values": {"bulk modulus": 27.4}, "vCPU_hours": 1.1, "longest_run": "Our DFT code, HSEsol relaxation in a fixed cell for the elastic constants (18 atoms, 24 k-points, 3 steps): 46 s on 16 vCPUs (AMD EPYC)", "time_is_shared_with": ["HSEsol, Hill's mean", "HSEsol"]}, {"method": "PBE0", "program": "our DFT code", "structure_from": "PBE0", "calculation": "small strains in a hybrid", "notes": ["Our DFT code strained the relaxed crystal in PBE0. Its stresses are corrected for a coarse k-mesh by runs of r²SCAN."], "values": {"isotropic shear modulus": 25.8, "isotropic Young's modulus": 57.6, "isotropic Poisson's ratio": 0.117, "elastic constant C₁₁": 46.3, "elastic constant C₁₂": 0.3, "elastic constant C₁₃": 1.9, "elastic constant C₃₃": 93.5, "elastic constant C₄₄": 32.8, "elastic constant C₆₆": 24.2}, "details": {"elastic constant C₁₁": "with a, b and c as the axes of 4.11, 8.93 and 7.62 Å", "elastic constant C₁₂": "with a, b and c as the axes of 4.11, 8.93 and 7.62 Å", "elastic constant C₁₃": "with a, b and c as the axes of 4.11, 8.93 and 7.62 Å", "elastic constant C₃₃": "with a, b and c as the axes of 4.11, 8.93 and 7.62 Å", "elastic constant C₄₄": "with a, b and c as the axes of 4.11, 8.93 and 7.62 Å", "elastic constant C₆₆": "with a, b and c as the axes of 4.11, 8.93 and 7.62 Å"}, "vCPU_hours": 1.2, "longest_run": "Our DFT code, PBE0 relaxation in a fixed cell for the elastic constants (18 atoms, 24 k-points, 4 steps): 64 s on 16 vCPUs (Intel Xeon)", "time_is_shared_with": ["PBE0, Hill's mean", "PBE0, Reuss's bound, as under hydrostatic pressure"]}, {"method": "PBE0, Hill's mean", "program": "our DFT code", "structure_from": "PBE0", "calculation": "small strains in a hybrid", "notes": ["Our DFT code strained the relaxed crystal in PBE0. Its stresses are corrected for a coarse k-mesh by runs of r²SCAN."], "values": {"bulk modulus": 25.1}, "vCPU_hours": 1.2, "longest_run": "Our DFT code, PBE0 relaxation in a fixed cell for the elastic constants (18 atoms, 24 k-points, 4 steps): 64 s on 16 vCPUs (Intel Xeon)", "time_is_shared_with": ["PBE0, Reuss's bound, as under hydrostatic pressure", "PBE0"]}, {"method": "PBE0, Reuss's bound, as under hydrostatic pressure", "program": "our DFT code", "structure_from": "PBE0", "calculation": "small strains in a hybrid", "notes": ["Our DFT code strained the relaxed crystal in PBE0. Its stresses are corrected for a coarse k-mesh by runs of r²SCAN."], "values": {"bulk modulus": 23.6}, "vCPU_hours": 1.2, "longest_run": "Our DFT code, PBE0 relaxation in a fixed cell for the elastic constants (18 atoms, 24 k-points, 4 steps): 64 s on 16 vCPUs (Intel Xeon)", "time_is_shared_with": ["PBE0, Hill's mean", "PBE0"]}, {"method": "r²SCAN0", "program": "our DFT code", "structure_from": "r²SCAN0", "calculation": "small strains in a hybrid", "notes": ["Our DFT code strained the relaxed crystal in r²SCAN0. Its stresses are corrected for a coarse k-mesh by runs of r²SCAN."], "values": {"isotropic shear modulus": 26.9, "isotropic Young's modulus": 61.0, "isotropic Poisson's ratio": 0.135, "elastic constant C₁₁": 51.2, "elastic constant C₁₂": 2.5, "elastic constant C₁₃": 3.0, "elastic constant C₃₃": 97.2, "elastic constant C₄₄": 34.1, "elastic constant C₆₆": 25.6}, "details": {"elastic constant C₁₁": "with a, b and c as the axes of 4.09, 8.93 and 7.62 Å", "elastic constant C₁₂": "with a, b and c as the axes of 4.09, 8.93 and 7.62 Å", "elastic constant C₁₃": "with a, b and c as the axes of 4.09, 8.93 and 7.62 Å", "elastic constant C₃₃": "with a, b and c as the axes of 4.09, 8.93 and 7.62 Å", "elastic constant C₄₄": "with a, b and c as the axes of 4.09, 8.93 and 7.62 Å", "elastic constant C₆₆": "with a, b and c as the axes of 4.09, 8.93 and 7.62 Å"}, "vCPU_hours": 1.0, "longest_run": "Our DFT code, r²SCAN0 relaxation in a fixed cell for the elastic constants (18 atoms, 24 k-points, 1 step): 41 s on 16 vCPUs (Intel Xeon)", "time_is_shared_with": ["r²SCAN0, Hill's mean", "r²SCAN0, Reuss's bound, as under hydrostatic pressure"]}, {"method": "r²SCAN0, Hill's mean", "program": "our DFT code", "structure_from": "r²SCAN0", "calculation": "small strains in a hybrid", "notes": ["Our DFT code strained the relaxed crystal in r²SCAN0. Its stresses are corrected for a coarse k-mesh by runs of r²SCAN."], "values": {"bulk modulus": 27.8}, "vCPU_hours": 1.0, "longest_run": "Our DFT code, r²SCAN0 relaxation in a fixed cell for the elastic constants (18 atoms, 24 k-points, 1 step): 41 s on 16 vCPUs (Intel Xeon)", "time_is_shared_with": ["r²SCAN0, Reuss's bound, as under hydrostatic pressure", "r²SCAN0"]}, {"method": "r²SCAN0, Reuss's bound, as under hydrostatic pressure", "program": "our DFT code", "structure_from": "r²SCAN0", "calculation": "small strains in a hybrid", "notes": ["Our DFT code strained the relaxed crystal in r²SCAN0. Its stresses are corrected for a coarse k-mesh by runs of r²SCAN."], "values": {"bulk modulus": 26.5}, "vCPU_hours": 1.0, "longest_run": "Our DFT code, r²SCAN0 relaxation in a fixed cell for the elastic constants (18 atoms, 24 k-points, 1 step): 41 s on 16 vCPUs (Intel Xeon)", "time_is_shared_with": ["r²SCAN0, Hill's mean", "r²SCAN0"]}, {"method": "r²SCANh", "program": "our DFT code", "structure_from": "r²SCANh", "calculation": "small strains in a hybrid", "notes": ["Our DFT code strained the relaxed crystal in r²SCANh. Its stresses are corrected for a coarse k-mesh by runs of r²SCAN."], "values": {"isotropic shear modulus": 26.5, "isotropic Young's modulus": 60.0, "isotropic Poisson's ratio": 0.132, "elastic constant C₁₁": 50.3, "elastic constant C₁₂": 2.0, "elastic constant C₁₃": 2.9, "elastic constant C₃₃": 95.5, "elastic constant C₄₄": 33.6, "elastic constant C₆₆": 25.2}, "details": {"elastic constant C₁₁": "with a, b and c as the axes of 4.10, 8.95 and 7.63 Å", "elastic constant C₁₂": "with a, b and c as the axes of 4.10, 8.95 and 7.63 Å", "elastic constant C₁₃": "with a, b and c as the axes of 4.10, 8.95 and 7.63 Å", "elastic constant C₃₃": "with a, b and c as the axes of 4.10, 8.95 and 7.63 Å", "elastic constant C₄₄": "with a, b and c as the axes of 4.10, 8.95 and 7.63 Å", "elastic constant C₆₆": "with a, b and c as the axes of 4.10, 8.95 and 7.63 Å"}, "vCPU_hours": 1.1, "longest_run": "Our DFT code, r²SCANh relaxation in a fixed cell for the elastic constants (18 atoms, 24 k-points, 3 steps): 40 s on 16 vCPUs (Intel Xeon)", "time_is_shared_with": ["r²SCANh, Hill's mean", "r²SCANh, Reuss's bound, as under hydrostatic pressure"]}, {"method": "r²SCANh, Hill's mean", "program": "our DFT code", "structure_from": "r²SCANh", "calculation": "small strains in a hybrid", "notes": ["Our DFT code strained the relaxed crystal in r²SCANh. Its stresses are corrected for a coarse k-mesh by runs of r²SCAN."], "values": {"bulk modulus": 27.2}, "vCPU_hours": 1.1, "longest_run": "Our DFT code, r²SCANh relaxation in a fixed cell for the elastic constants (18 atoms, 24 k-points, 3 steps): 40 s on 16 vCPUs (Intel Xeon)", "time_is_shared_with": ["r²SCANh, Reuss's bound, as under hydrostatic pressure", "r²SCANh"]}, {"method": "r²SCANh, Reuss's bound, as under hydrostatic pressure", "program": "our DFT code", "structure_from": "r²SCANh", "calculation": "small strains in a hybrid", "notes": ["Our DFT code strained the relaxed crystal in r²SCANh. Its stresses are corrected for a coarse k-mesh by runs of r²SCAN."], "values": {"bulk modulus": 25.9}, "vCPU_hours": 1.1, "longest_run": "Our DFT code, r²SCANh relaxation in a fixed cell for the elastic constants (18 atoms, 24 k-points, 3 steps): 40 s on 16 vCPUs (Intel Xeon)", "time_is_shared_with": ["r²SCANh, Hill's mean", "r²SCANh"]}], "the RPA": [{"method": "RPA", "program": "VASP 6.6.1; our DFT code", "structure_from": "r²SCAN", "calculation": "the RPA on the bulk modulus", "qualified_as": {"bulk modulus": "Reuss's bound; only a stand-in for this quantity"}, "uncertainty_of_the_calculation": {"bulk modulus": 3.6}, "values": {"bulk modulus": 27.4}}]}, "without_a_value": [{"methods": ["AFQMC on the volume, on r²SCAN in our DFT code"], "why": "It ran, and gave no value of this that we count. Its report says: Bulk modulus by AFQMC: no value, since its error is over 15%."}, {"methods": ["quasi-harmonic phonons in a learned potential (potential: PET-MAD), on r²SCAN in our DFT code"], "why": "It ran, and gave no value of this that we count."}]}